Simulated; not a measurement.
{"formula": "RbH2BrF8", "space_group": "C2/m", "property": "effective masses", "method": {"name": "r²SCAN without spin–orbit coupling or phonons, as the bare bands' conductivity masses, averaged over each edge's carriers at 300 K", "program": "The DFT code and BoltzTraP2 26.3.1"}, "notes": ["A carrier's mass is the harmonic mean over directions.", "The distance to the next band is the least at one k-point, among the states within 0.1 eV of the edge.", "A density-of-states mass gives the effective density of states at 300 K, and can lie under the conductivity mass where a band isn't parabolic.", "Values are capped at 50 mₑ. A heavier mass is only rough, and the interpolation's noise can make it far too light.", "Coordinates of k are in the reciprocal axes of the conventional cell.", "The remaining notes are on the crystal's structure and ground state.", "The gap of a halide in r²SCAN is typically 25 to 35% too narrow, by our tests."], "caution": "Some of these results are doubtful; see the notes after them.", "values": {"electron_mass_mₑ": 23, "electron_masses_by_direction_mₑ": {"along a": 13, "along b": 20, "normal to the ab plane": "over 50"}, "electron_density_of_states_mass_mₑ": 16, "effective_density_of_conduction_states_at_300_K_per_cm3": 1.6e+21, "conduction_bottom_at": "Γ", "distance_to_the_next_conduction_band_eV": 0.11, "hole_mass_mₑ": 8.8, "hole_masses_by_direction_mₑ": {"along b": 3.1, "along a": "over 50", "normal to the ab plane": "over 50"}, "hole_density_of_states_mass_mₑ": 18, "effective_density_of_valence_states_at_300_K_per_cm3": 1.9e+21, "valence_top_at": "near k = (0, 0.54, 0.5)", "distance_to_the_next_valence_band_eV": 1.53}, "structure": {"cell": {"a": 8.747, "b": 5.475, "c": 7.897, "beta": 102.25}, "sites": [["Rb", "2a", 0, 0, 0], ["H", "4i", 0.2985, 0, 0.763], ["Br", "2c", 0, 0, 0.5], ["F", "4i", 0.2219, 0, 0.5534], ["F", "4i", 0.3182, 0, 0.8859], ["F", "8j", 0.0029, 0.2367, 0.6718]], "relaxed_in": "r²SCAN", "starting_structure": "a calculated one from the Alexandria database"}, "ground_state": {"method": "r²SCAN", "program": "dft", "energy_above_hull_meV_per_atom": 39, "magnetic_order": "none"}, "notes_on_the_results": {"notes": ["Electrons, whose edge lies at Γ: 12.6 mₑ along a, 20.0 along b and 470 normal to the ab plane, with a harmonic mean of 22.9. Their density-of-states mass, with all bands and valleys, is 15.9 mₑ. At the edge's own wavevector, the next band lies 0.39 eV higher. Among the states within 0.1 eV of the edge, that vertical distance falls to about 0.11 eV.", "Holes, whose edge lies at a point near k = (0, 0.54, 0.5): 3.08 mₑ along b, 65 along a and 630 normal to the ab plane, with a harmonic mean of 8.78. Their density-of-states mass, with all bands and valleys, is 17.7 mₑ. At the edge's own wavevector, the next band lies 1.77 eV lower. Among the states within 0.1 eV of the edge, that vertical distance falls to about 1.53 eV.", "With spin–orbit coupling the conduction bottom is at the zone-boundary point k = (0, 0, 0.5), so the electrons' masses may differ from these."], "on_the_method": {"known_error": "We have no test on bands as narrow as its electrons' and holes', whose masses depend strongly on the functional, and whose real carriers often hop as small polarons."}}, "run_times": {"this_property": ["r²SCAN single point with band energies, 4 runs (12 atoms, 63 k-points): from 6 s (bands at 85 k-points) to 22 s (bands at 320 k-points) on 16 vCPUs, summing to 45 s.", "BoltzTraP2, band interpolation and Boltzmann transport (12 atoms, 4 bands, 338 irreducible k-points): 3 s on 4 vCPUs (AMD EPYC).", "Together these used 12 vCPU-minutes."]}}